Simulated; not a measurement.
{"formula": "LaAgAl5", "space_group": "P4/mmm", "property": "optical response and colour of a metal", "method": {"name": "r²SCAN", "program": "dft", "known_error": "In our tests on 21 metals, its reflectance near 633 nm missed the measured one by 4 percentage points in the median, but by 19 to 28 in copper, TiN and AuAl₂, and in an earlier test by 38 in VN."}, "notes": ["The spectrum is that of independent particles, without local fields or spin–orbit coupling. The free electrons' damping isn't calculated, but taken as 0.1 eV. The transitions between bands are smeared by 0.1 eV, and their lifetimes, which would smooth peaks and dips, are left out.", "A reflectance is a flat surface's at normal incidence, and the colour is that of its mirror reflection in daylight. They and ε are means over polarisations. The film is free-standing and has that mean ε, and the sunlight is AM1.5G. The sphere is far smaller than the wavelength, and a value for a range is a mean over photon energy.", "r²SCAN misplaces the f levels of La, so the transitions from or to them are unreliable.", "The lowest plasmon is taken as the first energy at which ε₁ rises through zero with an ε₂ under 2, or under 5 if that zero is sharp. The strongest peak of energy loss can lie far higher. Over 8 eV ε₁ often grazes zero, so the plasmon can be many eV wide, and another zero could have counted. Its energy hasn't been tested against measurement."], "values": {"unscreened_plasma_energy_of_free_electrons_eV": 5.26, "least_unscreened_plasma_energy_over_polarisations_eV": 4.02, "polarisation_of_plasmon_and_onset": "across c", "lowest_plasmon_eV": 13.84, "interband_onset_eV": null, "reflectance_percent": {"450 nm": 63, "550 nm": 65, "633 nm": 60, "650 nm": 60}, "permittivity_at_633_nm": {"ε1": 0.18, "ε2": 30}, "interband_ε2": {"0.5 eV": 53, "0.75 eV": 42, "1 eV": 37, "1.25 eV": 25, "1.5 eV": 24, "2 eV": 30, "3 eV": 15, "5 eV": 6.7}, "colour_CIELAB": {"L*": 84, "a*": -3, "b*": 0, "C*": 3}, "sunlight_absorbed_by_an_opaque_piece_percent": 35, "daylight_through_a_10_nm_film_percent": 14, "width_of_hyperbolic_range_eV": 0.0, "absorption_of_a_small_sphere_in_water_um2_per_um3": {"400 to 700 nm": 12, "700 to 1350 nm": 4.7}, "mean_interband_ε2_from_800_to_2500_nm": 35}, "structure": {"cell": {"a": 4.484, "c": 7.105}, "sites": [["La", "1a", 0, 0, 0], ["Ag", "1b", 0, 0, 0.5], ["Al", "1c", 0.5, 0.5, 0], ["Al", "4i", 0, 0.5, 0.2994]], "relaxed_in": "r²SCAN", "starting_structure": "a guess, made by putting other elements into a known structure and scaling its cell"}, "ground_state": {"method": "r²SCAN", "program": "dft", "energy_above_hull_meV_per_atom": 180, "magnetic_order": "none"}, "notes_on_the_results": {"notes": ["The free electrons' plasma energy is 5.26 eV (5.8 across c and 4.0 along c). The plasmon is given for light polarised across c, where the crystal conducts best. With the transitions between bands, the lowest plasmon lies at 13.84 eV, where that polarisation's ε₁ rises through zero and ε₂, with the free electrons' part, is 0.32.", "Up to 8 eV, the mean ε₂ of the transitions between bands has a local peak of 30 at 2.1 eV. For light polarised across c, the ε₂ of the transitions between bands is already over 1 at 0.3 eV, the lowest energy that is looked at, so no onset is given. A clear window, in which it stays under 1 just above the plasmon, is looked for only where the plasmon lies under 5 eV.", "At 633 nm, by axis, ε is −3.1 + 24i across c and 6.7 + 40i along c. Depending on the polarisation, it reflects 59% across c and 62% along c, a contrast of 3 points.", "The absorption of a small sphere of it in water has no strong, clear peak between 0.5 and 5 eV, but rises to 79 μm² per μm³ by 5 eV. The sphere's plasmon needs ε₁ near −3.5 and a small ε₂.", "From 1.16 eV to 2.08 eV, ε₁ is negative for one polarisation and positive for another, and that is the widest of several such stretches. But to count as hyperbolic it has to be larger in size than ε₂ in both, and no such range is 0.05 eV wide. Within that stretch it comes nearest at 1.44 eV, where ε is −8.7 + 23i across c and 9.6 + 26i along c."]}, "run_times": {"this_property": ["r²SCAN single point with independent-particle optics (7 atoms, 392 k-points, 196-point k-mesh for the optics, 78 bands, k·p interpolation between the k-points): 30 s on 4 vCPUs (AMD EPYC)."]}}